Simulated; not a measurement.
{"formula": "Ta2Ni", "space_group": "Fmmm", "property": "plasma frequency and Fermi velocity", "method": {"name": "r²SCAN", "program": "The DFT code and BoltzTraP2 26.3.1", "known_error": "In our tests on 28 metals, its plasma frequencies missed the measured ones by 13% in the median and were mostly too high, most of all in the magnets Fe and FeSn, at 1.7 and 2.6 times the measured."}, "notes": ["BoltzTraP2 interpolated the bands from 711 irreducible k-points. The sums over the Fermi surface are at 300 K, without spin–orbit coupling. The plasma frequency is Drude's, unscreened. All electrons are taken to have one mean free path λ, which isn't calculated. Correlations that make electrons heavier are left out."], "values": {"plasma_frequency_eV": 5.68, "rms_fermi_velocity_1e5_m_per_s": 4.88, "resistivity_times_mean_free_path_1e-16_ohm_m2": 7.9, "lowest_plasma_frequency_eV": 4.89, "highest_plasma_frequency_eV": 6.97, "resistivity_times_mean_free_path_along_best_axis_1e-16_ohm_m2": 4.9, "resistivity_times_mean_free_path_along_worst_axis_1e-16_ohm_m2": 12.3}, "structure": {"cell": {"a": 3.631, "b": 4.199, "c": 12.118}, "sites": [["Ta", "8i", 0, 0, 0.3451], ["Ni", "4a", 0, 0, 0]], "relaxed_in": "r²SCAN", "starting_structure": "a guess, made by putting other elements into a structure that a learned potential had relaxed, and scaling its cell"}, "ground_state": {"method": "r²SCAN", "program": "dft", "energy_above_hull_meV_per_atom": 160, "magnetic_order": "none"}, "notes_on_the_results": {"notes": ["The plasma frequency is 6.97 eV along a, 4.93 along c and 4.89 along b, with a root mean square of 5.68. On their own k-mesh, these sums have 0.80 states per eV and atom at the Fermi level.", "The resistivity times λ is 4.90 × 10⁻¹⁶ Ω m² along a, 10.6 along b and 12.3 along c, with a harmonic mean of 7.90.", "The remaining notes are on the crystal's structure and ground state.", "The crystal lies 160 meV per atom above another structure of this formula, a measured one (COD 1524530) in space group I4/mcm."]}, "run_times": {"this_property": ["r²SCAN single point with band energies, 3 runs (3 atoms, 1,125 k-points): from 11 s (bands at 277 k-points) to 12 s (bands at 711 k-points) on 4 vCPUs (Intel Xeon), summing to 34 s.", "BoltzTraP2, band interpolation and Boltzmann transport, 2 runs (3 atoms, 4 bands): 11 s (711 irreducible k-points) and 12 s (277 irreducible k-points) on 4 vCPUs (AMD EPYC).", "Together these used 3.8 vCPU-minutes."]}}